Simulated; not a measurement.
{"formula": "Ca2IBr3", "space_group": "P-3m1", "property": "effective masses", "method": {"name": "r²SCAN+rVV10 without spin–orbit coupling or phonons, as the bare bands' conductivity masses, averaged over each edge's carriers at 300 K", "program": "The DFT code and BoltzTraP2 26.3.1", "known_error": "In our tests against HSE06 with spin–orbit coupling, r²SCAN's mean masses were 8% off for the electrons of 12 semiconductors and 13% off for the holes of nine, which were mostly too light."}, "notes": ["A carrier's mass is the harmonic mean over directions.", "The distance to the next band is the least at one k-point, among the states within 0.1 eV of the edge.", "Spin–orbit coupling on its heavy atoms can change the masses markedly.", "The remaining notes are on the crystal's structure and ground state.", "The gap of a halide in r²SCAN+rVV10 is typically 25 to 35% too narrow, by our tests.", "With spin–orbit coupling a gap in r²SCAN+rVV10 is usually too narrow, so it needn't be nearer the real one than the gap without."], "structure": {"cell": {"a": 8.55, "c": 6.557}, "sites": [["Ca", "1a", 0, 0, 0], ["Ca", "3e", 0.5, 0, 0], ["I", "2d", "1/3", "2/3", 0.2861], ["Br", "6i", 0.1668, 0.8332, 0.7667]], "relaxed_in": "r²SCAN+rVV10", "starting_structure": "a calculated one from the Alexandria database"}, "values": {"electron_mass_mₑ": 0.99, "electron_masses_by_direction_mₑ": {"in the ab plane": 0.77, "along c": 2.3}, "electron_density_of_states_mass_mₑ": 1.0, "effective_density_of_conduction_states_at_300_K_per_cm3": 2.6e+19, "conduction_bottom_at": "Γ", "distance_to_the_next_conduction_band_eV": 0.1, "hole_mass_mₑ": 1.3, "hole_masses_by_direction_mₑ": {"in the ab plane": 3.0, "along c": 0.64}, "hole_density_of_states_mass_mₑ": 1.8, "effective_density_of_valence_states_at_300_K_per_cm3": 6e+19, "valence_top_at": "Γ", "distance_to_the_next_valence_band_eV": 0.12}, "ground_state": {"method": "r²SCAN+rVV10", "program": "dft", "energy_above_hull_meV_per_atom": 7, "magnetic_order": "none"}, "run_times": {"this_property": ["r²SCAN+rVV10 single point with band energies, 5 runs (12 atoms, 36 k-points): from 8 s (bands at 26 k-points) to 20 s (bands at 320 k-points) on 16 vCPUs, summing to 77 s.", "BoltzTraP2, band interpolation and Boltzmann transport (12 atoms, 7 bands, 214 irreducible k-points): 5 s on 4 vCPUs (AMD EPYC).", "Together these used 21 vCPU-minutes."]}}